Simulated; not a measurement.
{"formula": "Nb4Mn2Si5", "space_group": "Ibam", "property": "altermagnetism and spin splitting", "method": {"name": "r²SCAN", "program": "dft", "known_error": "Its classing of a given order agreed with a second analysis for all 137 antiferromagnets in our tests, so it is as sure as the calculated order and structure."}, "notes": ["The remaining notes are on the crystal's structure and ground state.", "r²SCAN can give a metal moments that are too large, or that the real one lacks, and can choose the wrong order."], "structure": {"cell": {"a": 7.91, "b": 16.14, "c": 4.986}, "sites": [["Nb", "8j", 0.1128, 0.1417, 0], ["Nb", "8j", 0.2438, 0.4368, 0], ["Mn", "8g", 0, 0.3062, 0.25], ["Si", "4a", 0, 0, 0.25], ["Si", "8j", 0.0814, 0.5704, 0], ["Si", "8j", 0.2045, 0.782, 0]], "relaxed_in": "r²SCAN", "starting_structure": "a calculated one from the Alexandria database"}, "values": {"is_altermagnet": false, "largest_spin_moment_within_a_sphere_μB": 2.7, "best_other_order_less_best_altermagnet_meV_per_magnetic_atom": -363}, "ground_state": {"method": "r²SCAN", "program": "dft", "energy_above_hull_meV_per_atom": 23, "magnetic_order": "antiferromagnetic"}, "notes_on_the_results": {"notes": ["In the calculated order, spins are parallel out to 2.49 Å, and opposed in all of the Mn–Mn pairs at 4.35 Å and in none at 4.99 Å. The real crystal's pattern can be another.", "It isn't an altermagnet, since an inversion takes one spin's atoms to the other's, which makes the two spins' bands the same at every k-point. Of the orders that were searched, the best altermagnet lies 363 meV per Mn higher. That compares the best order of each sort on the structure and k-points of the search's rougher runs, and so leaves out what each gains by relaxing."]}}